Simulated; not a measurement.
{"title": "SnH₃* + H* → SnH₂* + H₂(g), at neighbouring atoms of two dimers in one row (Ge–SnH₃ and Ge–H) on otherwise H-covered Si(001)-2×1", "sort": "elimination from an adsorbed fragment", "process": "epitaxy on Si from the vapour, or its doping, pretreatment or contamination", "equation": "SnH₃* + H* → SnH₂* + H₂(g)", "surface": "H-covered Si(001)-2×1: rows of dimers, eight to a cell. Each dangling bond bears H, except at the reacting site. The site is neighbouring atoms of two dimers in one row (Ge and Ge), of which the first bears SnH₃ and the second H. In the equation, * marks a group on the surface.", "series": [{"series": "elimination from an adsorbed fragment, as the reaction changes (crystal: Si; face: (001)-2×1; cover of the other sites: H; site: neighbouring atoms of two dimers in one row; site's atoms: Ge and Ge)", "what_changes": "the reaction", "here": "SnH₃* + H* → SnH₂* + H₂(g), at neighbouring atoms of two dimers in one row (Ge–SnH₃ and Ge–H)"}, {"series": "elimination from an adsorbed fragment, as the site's atoms change (reaction: SnH₃* + H* → SnH₂* + H₂(g); crystal: Si; face: (001)-2×1; cover of the other sites: H; site: neighbouring atoms of two dimers in one row)", "what_changes": "the site's atoms", "here": "at neighbouring atoms of two dimers in one row (Ge–SnH₃ and Ge–H)"}, {"series": "elimination from an adsorbed fragment, as the site changes (reaction: SnH₃* + H* → SnH₂* + H₂(g); crystal: Si; face: (001)-2×1; cover of the other sites: H; site's atoms: Ge and Ge)", "what_changes": "the site", "here": "at neighbouring atoms of two dimers in one row (Ge–SnH₃ and Ge–H)"}], "method": {"slab": "The slab has 7 atomic layers, and was built at the bulk's r²SCAN+rVV10 lattice constants. Its lowest two layers are held, as is the underside's ending of H. The top's reconstruction and cover were chosen, and weren't tested against others. For this record DFT relaxed all but the 64 held atoms of the slab's 163 (SnGe₂Si₁₁₀H₅₀), in a periodic cell of 15.37 by 15.37 Å at 90° (2.36 nm²) that is 25 Å high.", "dft": "Plane-wave PAW DFT in our DFT code, with a cutoff of 510 eV (around which the plane waves fade out), the single k-point (0.25, 0.25), Gaussian smearing of 0.02 eV and a dipole correction. Each gas is one molecule in a box, at the same cutoff. Structures were converged on r²SCAN+rVV10's own forces, to 0.03 eV/Å unless a doubt says otherwise, by our optimiser, in which a learned potential only chooses the next point. Each energy is then a single point with a search for lower electronic states, magnetic ones included. The values in HSE06-D3(BJ), rev-vdW-DF2 and RPBE are such single points on r²SCAN+rVV10's structures, and not those methods' own minima or saddles. RPBE has no dispersion term, so can put a state that dispersion binds, as it does a large adsorbed molecule, far too high.", "search": "Paths were searched with the potential PET-MAD (PET-MAD-S 1.6, learned from r²SCAN without spin), with D3(BJ) added. From 6 choices of reacting atoms it relaxed 80 poses with the bonds half made, tried to climb from 4 of them to saddles, and drove the bonds from 10 other starts, and found 10 paths, repeats included. The choices were of these sorts: the group's H leaves with the other site's H; the group's H leaves with the other site's H, and its Sn atom bonds to that site. 3 of the lowest paths were then tried in DFT. The record gives one that runs downhill from the gas if there is one, and otherwise the lowest, preferring those without side reactions. Each saddle has a negative curvature in DFT, and was followed down on both sides. A lower path, or another reaction altogether, may exist.", "zero_point_terms": "They are harmonic, from the vibrations of 11 atoms at and around the reacting bonds, with all the others held. Each is for r²SCAN+rVV10's own states, and needn't suit a method whose value is between others."}, "known_errors": ["This sort of step hasn't been checked against measurements. Where 17 of our saddles' energies from the gas were set against experiments, mostly for small molecules on silicon and metals, r²SCAN+rVV10 was off by 0.38 eV on average (70% of their mean size), and too low in 16. On the same structures the error was 0.30 eV (55%) in rev-vdW-DF2, 0.28 eV (51%) in RPBE.", "In 94 random steps of this kind, a second search with two to four times the tries found a path more than 0.1 eV lower, or one with no barrier, in 6, where barriers averaged 1.0 eV. Six slower ones hadn't ended, and neither search can find a mechanism that wasn't among its routes.", "On our structures, mostly of non-metals, VASP's single points repeated 133 of r²SCAN+rVV10's barriers to 0.008 eV on average (1% of their mean size), and 159 reaction energies to 0.012 eV (1%). A finer k-mesh moved such values by under 0.01 eV on average (under 1%), and by 0.17 eV at most.", "Energies are electronic ones, extrapolated to no smearing, with no zero-point, thermal or entropy terms and no spin–orbit coupling. They hold for this slab and coverage, and the slab's size wasn't varied for this case."], "doubts": ["Some of these results are doubtful; see the notes after them."], "reacting_bonds": {"site_and_mechanism": "the group's H leaves with the other site's H", "bonds_to_form": ["H162–H159"], "bonds_to_break": ["Sn160–H162", "Ge15–H159"]}, "outcome": "One saddle was found on the path.", "values": [{"quantity": "barrier", "definition": "The energy of the saddle less that of the surface before the step.", "eV": {"r²SCAN+rVV10": 1.75, "HSE06-D3(BJ)": 1.82, "rev-vdW-DF2": 1.5, "RPBE": 1.56}, "agreement": "The slab's 3 methods with dispersion span 0.32 eV, or 18% of r²SCAN+rVV10's value.", "zero_point_term_to_add_eV": {"r²SCAN+rVV10": -0.09}}, {"quantity": "reverse barrier", "definition": "The energy of the saddle less that of the path's end.", "eV": {"r²SCAN+rVV10": 0.07, "HSE06-D3(BJ)": 0.09, "rev-vdW-DF2": -0.08, "RPBE": 0.06}, "agreement": "The slab's 3 methods with dispersion disagree on the sign, and span 0.17 eV.", "zero_point_term_to_add_eV": {"r²SCAN+rVV10": 0.03}}, {"quantity": "largest rise", "definition": "Each method's own largest rise from one state to a later one, between the reactants and the products, among the states that it calculated. In r²SCAN+rVV10 it's from the surface before the step to the saddle.", "eV": {"r²SCAN+rVV10": 1.75, "HSE06-D3(BJ)": 1.82, "rev-vdW-DF2": 1.61, "RPBE": 1.56}, "agreement": "The slab's 3 methods with dispersion span 0.21 eV, or 12% of r²SCAN+rVV10's value.", "zero_point_term_to_add_eV": {"r²SCAN+rVV10": -0.09}}, {"quantity": "reaction energy", "definition": "The energy of the products apart less that of the surface before the step. It's negative where the step releases energy. The surface after was relaxed from this path's end, and may not be in its lowest form.", "eV": {"r²SCAN+rVV10": 1.72, "HSE06-D3(BJ)": 1.79, "rev-vdW-DF2": 1.61, "RPBE": 1.47}, "agreement": "The slab's 3 methods with dispersion agree on the sign, and span 0.18 eV, or 10% of r²SCAN+rVV10's value. RPBE, without dispersion, has the same sign as r²SCAN+rVV10.", "zero_point_term_to_add_eV": {"r²SCAN+rVV10": -0.14}}, {"quantity": "reaction energy to the lowest product found", "definition": "The same equation's energy, to the lowest product of a separate search over sites and conformers, which a learned potential proposed and DFT relaxed. No path to that product was calculated. This case's series take this value. Its route or site, before it relaxed: the group's H leaves with the other site's H. In it Ge15 is bonded to Si27, Si31, Si16 and Sn160; Sn160 is bonded to H161, H162, Ge15 and Ge11. Its total moment in r²SCAN+rVV10 is 0.0 μB, unlike that of the surface after the step.", "eV": {"r²SCAN+rVV10": 0.47, "HSE06-D3(BJ)": 0.51, "rev-vdW-DF2": 0.32, "RPBE": 0.28}, "agreement": "The slab's 3 methods with dispersion agree on the sign, and span 0.19 eV, or 40% of r²SCAN+rVV10's value. RPBE, without dispersion, has the same sign as r²SCAN+rVV10."}, {"quantity": "reaction energy before anything leaves", "definition": "The energy of the path's end less that of the surface before the step.", "eV": {"r²SCAN+rVV10": 1.69, "HSE06-D3(BJ)": 1.73, "rev-vdW-DF2": 1.58, "RPBE": 1.5}, "agreement": "The slab's 3 methods with dispersion agree on the sign, and span 0.15 eV, or 9% of r²SCAN+rVV10's value. RPBE, without dispersion, has the same sign as r²SCAN+rVV10.", "zero_point_term_to_add_eV": {"r²SCAN+rVV10": -0.12}}, {"quantity": "desorption energy of what leaves", "definition": "The energy of the products apart less that of the path's end. It includes the surface's relaxation afterwards, and no barrier to it was searched for.", "eV": {"r²SCAN+rVV10": 0.03, "HSE06-D3(BJ)": 0.06, "rev-vdW-DF2": 0.04, "RPBE": -0.03}, "agreement": "The slab's 3 methods with dispersion agree on the sign, and span 0.03 eV.", "zero_point_term_to_add_eV": {"r²SCAN+rVV10": -0.03}}], "rate_constants": {"about": "log₁₀ of rates in s⁻¹ over one saddle at one site, by harmonic transition-state theory. Each takes its method's energies, and r²SCAN+rVV10's quantum vibrations of the atoms that the zero-point terms cover, with those under 50 cm⁻¹ raised to that. The spread is that of the methods with dispersion. It isn't the whole error, since tunnelling, other paths, anharmonic motion and the other atoms' entropy are left out. None is given where a barrier is too low for the theory, or from a molecule that the method binds by under 3kT. They haven't been checked against measurements, and aren't rates of growth or etching.", "tables": [{"of": "From the surface before the step over the saddle.", "rates": [{"celsius": 400, "log10_per_second": {"r²SCAN+rVV10": 1.0, "HSE06-D3(BJ)": 0.5, "rev-vdW-DF2": 2.9, "RPBE": 2.5}, "spread_in_decades": 2.4}, {"celsius": 600, "log10_per_second": {"r²SCAN+rVV10": 4.0, "HSE06-D3(BJ)": 3.7, "rev-vdW-DF2": 5.5, "RPBE": 5.1}, "spread_in_decades": 1.8}, {"celsius": 800, "log10_per_second": {"r²SCAN+rVV10": 5.9, "HSE06-D3(BJ)": 5.6, "rev-vdW-DF2": 7.1, "RPBE": 6.8}, "spread_in_decades": 1.5}, {"celsius": 1000, "log10_per_second": {"r²SCAN+rVV10": 7.2, "HSE06-D3(BJ)": 7.0, "rev-vdW-DF2": 8.2, "RPBE": 8.0}, "spread_in_decades": 1.2}]}]}, "notes": ["In rev-vdW-DF2 the atoms' moments differ much from r²SCAN+rVV10's in the saddle."], "states": {"about": "All of these are r²SCAN+rVV10's, unless a key names another method. An atom's number is its place in the cell, and a bonded neighbour is any atom within about 1.3 times the sum of the covalent radii, which at a saddle can be a mere contact. Energies count from the surface before the step, with any arriving gas far away. An imaginary wavenumber is from DFT's curvature along a direction that the optimiser's model gave, so its size is a lower limit. Stiff vibrations are the harmonic ones above 1300 cm⁻¹, of the atoms around the reacting bonds alone. Bader's charges are left out where their basins were doubtful, and on a slab with covalent bonds between like atoms, where their signs can mislead. Löwdin's are on another scale, and are too positive by the electrons that their orbitals miss, as their mean shows. Atoms' moments are Hirshfeld's. A slab's gap and edges are those of the whole thin slab at its k-points, surface states and underside included, so they aren't the material's own. Those points omit Γ, so they can overstate even the slab's gap, and serve only to compare states. Where a molecule has no bound empty level, its LUMO is a state of its box. The dipole is the whole cell's, and is positive where its positive end is on top.", "in_order": [{"state": "the surface before the step", "is": "a minimum", "energy_eV": 0.0, "lengths_Å": {"H162–H159": 5.61, "Sn160–H162": 1.71, "Ge15–H159": 1.54}, "stiff_vibrations_per_cm": [1907, 1918, 1920, 2063, 2160], "bonded_neighbours_Å": {"Ge15": "H159 1.54, Si27 2.39, Si31 2.39, Si16 2.45", "H159": "Ge15 1.54", "Sn160": "H162 1.71, H161 1.71, H163 1.71, Ge11 2.60", "H162": "Sn160 1.71"}, "loewdin_charges_e": {"Ge15": 0.02, "H159": -0.01, "Sn160": 0.51, "H162": -0.09, "mean of all atoms": 0.04}, "gap_eV": {"r²SCAN+rVV10": 1.99, "HSE06-D3(BJ)": 2.44}, "band_edges_from_the_vacuum_eV": {"r²SCAN+rVV10": {"highest_filled": -5.38, "lowest_empty": -3.38}, "HSE06-D3(BJ)": {"highest_filled": -5.63, "lowest_empty": -3.18}}, "dipole_e_Å": 0.2}, {"state": "the path's start", "is": "a minimum", "energy_eV": -0.01, "lengths_Å": {"H162–H159": 3.15, "Sn160–H162": 1.71, "Ge15–H159": 1.54}}, {"state": "the saddle", "is": "a saddle", "energy_eV": 1.75, "lengths_Å": {"H162–H159": 0.78, "Sn160–H162": 2.56, "Ge15–H159": 2.27}, "angles_deg": {"Sn160–H162–H159": 141, "Ge15–H159–H162": 157}, "imaginary_wavenumber_per_cm": 69, "stiff_vibrations_per_cm": [1815, 1847, 2158, 3577], "bonded_neighbours_Å": {"Ge15": "Si27 2.37, Si31 2.39, Si16 2.45", "H159": "H162 0.78", "Sn160": "H163 1.73, H161 1.73, Ge11 2.62", "H162": "H159 0.78"}, "loewdin_charges_e": {"Ge15": -0.07, "H159": 0.03, "Sn160": 0.34, "H162": 0.03, "mean of all atoms": 0.04}, "moments_muB": {"cell": 0.0, "Sn160": -0.51, "Ge15": 0.36}, "gap_eV": {"r²SCAN+rVV10": 1.05, "HSE06-D3(BJ)": 1.37}, "dipole_e_Å": 0.18}, {"state": "the path's end", "is": "a minimum", "energy_eV": 1.69, "lengths_Å": {"H162–H159": 0.74, "Sn160–H162": 3.72, "Ge15–H159": 3.33}, "stiff_vibrations_per_cm": [1809, 1844, 2162, 4387], "bonded_neighbours_Å": {"Ge15": "Si27 2.39, Si31 2.39, Si16 2.45", "H159": "H162 0.74", "Sn160": "H161 1.73, H163 1.73, Ge11 2.62", "H162": "H159 0.74"}, "loewdin_charges_e": {"Ge15": -0.06, "H159": 0.02, "Sn160": 0.34, "H162": 0.04, "mean of all atoms": 0.04}, "moments_muB": {"cell": -2.0, "Sn160": -0.7, "Ge15": -0.54}, "gap_eV": {"r²SCAN+rVV10": 0.99, "HSE06-D3(BJ)": 1.35}, "dipole_e_Å": 0.18}, {"state": "the surface after the step", "is": "a minimum", "stiff_vibrations_per_cm": [1814, 1847, 2162], "bonded_neighbours_Å": {"Ge15": "Si27 2.39, Si31 2.39, Si16 2.45", "Sn160": "H161 1.73, H163 1.73, Ge11 2.62"}, "loewdin_charges_e": {"Ge15": -0.05, "Sn160": 0.34, "mean of all atoms": 0.04}, "moments_muB": {"cell": 2.0, "Sn160": 0.71, "Ge15": 0.55}, "gap_eV": {"r²SCAN+rVV10": 1.0, "HSE06-D3(BJ)": 1.36}, "band_edges_from_the_vacuum_eV": {"r²SCAN+rVV10": {"highest_filled": -5.12, "lowest_empty": -4.12}, "HSE06-D3(BJ)": {"highest_filled": -5.29, "lowest_empty": -3.93}}, "dipole_e_Å": 0.17}, {"state": "the leaving gas", "is": "a molecule of H₂", "lengths_Å": {"H162–H159": 0.74}, "stiff_vibrations_per_cm": [4432], "bonded_neighbours_Å": {"H159": "H162 0.74", "H162": "H159 0.74"}, "loewdin_charges_e": {"H159": 0.04, "H162": 0.04, "mean of all atoms": 0.04}, "homo_lumo_gap_eV": {"r²SCAN+rVV10": 10.91, "HSE06-D3(BJ)": 11.49}}]}, "structures": {"about": "Positions in Å of the reacting groups and the atoms that hold them, with the vacuum along +z. The slab is periodic in its plane, so two bonded atoms may be printed a cell apart. The minima and saddles are r²SCAN+rVV10's.", "the path's start": "Ge11 8.38 7.67 15.03; Ge15 8.40 11.54 15.03; Si16 10.84 11.53 15.00; Si27 7.79 9.61 13.76; Si31 7.79 13.48 13.76; H159 7.84 11.54 16.46; Sn160 7.28 7.49 17.39; H161 8.39 6.89 18.55; H162 6.69 9.00 17.92; H163 5.97 6.39 17.28", "the saddle": "Ge11 8.40 7.67 15.02; Ge15 8.40 11.56 15.00; Si16 10.85 11.53 14.99; Si27 7.77 9.63 13.76; Si31 7.78 13.50 13.76; H159 7.83 10.54 16.94; Sn160 7.57 7.40 17.50; H161 8.62 8.09 18.68; H162 7.74 9.95 17.43; H163 6.00 8.05 17.80", "the path's end": "Ge11 8.38 7.67 15.03; Ge15 8.40 11.54 15.01; Si16 10.85 11.53 15.00; Si27 7.78 9.60 13.75; Si31 7.78 13.48 13.76; H159 9.21 10.79 18.15; Sn160 7.10 7.74 17.31; H161 8.11 7.55 18.69; H162 9.30 10.36 18.76; H163 6.31 9.27 17.46"}, "notes_on_the_results": {"doubts": ["On this path the group's Sn atom doesn't bond to the site that has lost its H. So the path's reaction energy, and any reverse barrier, are those of a form that lies well above the lowest product.", "The total spin changes between the saddle and the path's end. The crossing between the spin states wasn't calculated, and may lie higher or slow the step.", "The program warned of the electronic state or energy of the path's end (misaligned moment)."]}, "run_times": ["relaxations with the learned potential PET-MAD and D3(BJ) (163 atoms): 32 s on 8 vCPUs (Intel Xeon).", "search for the step's paths with the learned potential PET-MAD and D3(BJ) (163 atoms): 3,570 s on 16 vCPUs (AMD EPYC).", "r²SCAN+rVV10 relaxation in our DFT code, with the learned potential PET-MAD choosing the steps, 3 runs (161 to 163 atoms): 51 to 240 s each on 16 vCPUs (AMD EPYC).", "r²SCAN+rVV10 single point in our DFT code, with a search for lower electronic states, 7 runs (161 to 163 atoms): 89 to 334 s each on 16 vCPUs (AMD EPYC).", "r²SCAN+rVV10 search for saddles and their ends in our DFT code, with the learned potential PET-MAD choosing the steps (163 atoms): 3,662 s on 16 vCPUs (AMD EPYC).", "r²SCAN+rVV10 relaxation of a molecule in our DFT code, with the learned potential PET-MAD choosing the steps (2 atoms): 16 s on 8 vCPUs (AMD EPYC).", "r²SCAN+rVV10 single point of a molecule in our DFT code, with a search for lower electronic states (2 atoms): 25 s on 8 vCPUs (AMD EPYC).", "rev-vdW-DF2 single point of a molecule in our DFT code, with a search for lower electronic states (2 atoms): 9 s on 8 vCPUs (AMD EPYC).", "RPBE single point of a molecule in our DFT code, with a search for lower electronic states (2 atoms): 5 s on 8 vCPUs (AMD EPYC).", "HSE06-D3(BJ) single point of a molecule in our DFT code, with a search for lower electronic states (2 atoms): 9 s on 8 vCPUs (AMD EPYC).", "rev-vdW-DF2 single point in our DFT code, with a search for lower electronic states, 2 runs (161 to 163 atoms): 77 to 96 s each on 16 vCPUs (AMD EPYC).", "RPBE single point in our DFT code, with a search for lower electronic states, 2 runs (161 to 163 atoms): 46 to 53 s each on 16 vCPUs (AMD EPYC).", "HSE06-D3(BJ) single point in our DFT code, with a search for lower electronic states (163 atoms): 24 s on one H200.", "rev-vdW-DF2 single points on 3 structures in our DFT code, with a search for lower electronic states (163 atoms): 505 s on 16 vCPUs (AMD EPYC).", "RPBE single points on 3 structures in our DFT code, with a search for lower electronic states (163 atoms): 441 s on 16 vCPUs (AMD EPYC).", "HSE06-D3(BJ) single points on 3 structures in our DFT code, with a search for lower electronic states (163 atoms): 71 s on one H200.", "r²SCAN+rVV10 force constants by finite differences in our DFT code, 4 runs (161 to 163 atoms): 715 to 2,840 s each on 16 vCPUs (AMD EPYC).", "r²SCAN+rVV10 force constants by finite differences in our DFT code (2 atoms): 20 s on 8 vCPUs (AMD EPYC).", "search for the lowest product with the learned potential PET-MAD and D3(BJ) (163 atoms): 233 s on 16 vCPUs (AMD EPYC).", "HSE06-D3(BJ) single point in our DFT code, with a search for lower electronic states (161 atoms): 615 s on 16 vCPUs (AMD EPYC).", "a run of our DFT code that needed more memory (161 atoms): 1,451 s on 16 vCPUs (Intel Xeon).", "ωB97M-V single point in our DFT code, with a search for lower electronic states (161 atoms): 1,697 s on 32 vCPUs (AMD EPYC)."]}